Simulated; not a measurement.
{"formula": "TlCdGaF6", "space_group": "Imma", "property": "electric field gradients and quadrupole couplings", "method": {"name": "r²SCAN", "program": "dft", "known_error": "In our tests on 74 crystals, 83 quadrupole couplings of various elements lay typically 10% from the measured ones, and within 25% four times in five, though small ones can be far off."}, "notes": ["The gradients are for atoms at rest. Vzz is the tensor's principal value of largest size. A coupling is the size of eQVzz/h, for the isotope's tabulated quadrupole moment Q (Stone, IAEA, INDC(NDS)-0833, 2021). A site's number counts its element's sites in the structure's order.", "Spin–orbit coupling is left out, which can move the gradients at and beside Tl. In our tests it moved some heavy elements' by next to nothing, and Bi's in Bi₂Se₃ by over half.", "We haven't compared a gradient at Tl with measurement, so the known error doesn't cover it.", "The remaining notes are on the crystal's structure and ground state.", "Without spin–orbit coupling, the gap in r²SCAN of a halide of Tl or Pb is typically about 10% too narrow."], "caution": "Some of these results are doubtful; see the notes after them.", "structure": {"cell": {"a": 7.425, "b": 7.407, "c": 10.043}, "sites": [["Tl", "4e", 0, 0.25, 0.6497], ["Cd", "4c", 0.25, 0.25, 0.25], ["Ga", "4a", 0, 0, 0], ["F", "4e", 0, 0.25, 0.0381], ["F", "4e", 0, 0.25, 0.3581], ["F", "16j", 0.1779, 0.0168, 0.8684]], "relaxed_in": "r²SCAN", "starting_structure": "a calculated one from the Alexandria database"}, "values": {"sites": {"Tl": {"Vzz_1e21_V_per_m2": -2.54, "asymmetry": 0.48}, "Cd": {"Vzz_1e21_V_per_m2": 11.9, "asymmetry": 0.89}, "Ga": {"Vzz_1e21_V_per_m2": 5.43, "asymmetry": 0.04, "Vzz_axis": "along b", "isotope": "69Ga", "quadrupole_coupling_size_MHz": 22.4, "highest_NQR_line_MHz": 11.2}, "F1": {"Vzz_1e21_V_per_m2": 11.0, "asymmetry": 0.23}, "F2": {"Vzz_1e21_V_per_m2": -6.87, "asymmetry": 0.95}, "F3": {"Vzz_1e21_V_per_m2": 7.91, "asymmetry": 0.61}}}, "ground_state": {"method": "r²SCAN", "program": "dft", "energy_above_hull_meV_per_atom": 27, "magnetic_order": "none"}, "notes_on_the_results": {"notes": ["Among the atoms of Ga, Vzz lies along 2 different directions.", "By Löwdin's projections, Ga's p orbital along the axis of Vzz holds 0.37 electrons, and the two across it 0.39 each on average. These counts move charge from anions to cations, so they compare only between sites with like neighbours, and to about 0.03 electron. In our tests an imbalance of under 0.2 electron followed the gradient poorly.", "Where the asymmetry is near 1, Vzz's sign and axis say little."]}, "run_times": {"this_property": ["r²SCAN single point with electric field gradients (18 atoms, 5×5×5 k-mesh): 27 s on 4 vCPUs (Intel Xeon).", "r²SCAN single point (18 atoms, 5×5×5 k-mesh): 27 s on 4 vCPUs (Intel Xeon).", "Together these used 3.6 vCPU-minutes."]}}